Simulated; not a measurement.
{"formula": "BaSrYWO6", "space_group": "P-1", "property": "electric field gradients and quadrupole couplings", "method": {"name": "r²SCAN+U (U = 3 eV on W)", "program": "dft", "known_error": "In our tests on 74 crystals, none a known magnet or with a U, 83 quadrupole couplings lay typically 10% from the measured ones, but small ones can be far off, and in four salts with nearly degenerate d orbitals Fe's Mössbauer splittings were mostly 1.6 to 3 times too large."}, "notes": ["The gradients are for atoms at rest. Vzz is the tensor's principal value of largest size. A coupling is the size of eQVzz/h, for the isotope's tabulated quadrupole moment Q (Stone, IAEA, INDC(NDS)-0833, 2021). A site's number counts its element's sites in the structure's order.", "Spin–orbit coupling is left out, which can move the gradients at and beside W. In our tests it moved some heavy elements' by next to nothing, and Bi's in Bi₂Se₃ by over half.", "We haven't compared a gradient at W1 and W2 with measurement, so the known error doesn't cover it.", "The gradients are those of the magnetic state, whose order, uneven filling of the orbitals or slight distortion can give a site a gradient or an asymmetry that the structure's symmetry forbids. Where it makes a site's atoms differ, the largest is given. An NQR line leaves out the hyperfine field of that order, which would split it.", "The remaining notes are on the crystal's structure and ground state.", "The gap in r²SCAN+U may be too narrow, but a U on Mo or W can also open a gap in a crystal that is really a metal.", "The magnetic orders were compared without spin–orbit coupling, which is strong on W, and can change which is lowest.", "r²SCAN+U can choose the wrong magnetic order, or give one to a crystal that really has none.", "A U can give moments to a compound with one d electron that really has none, as it does the metal SrVO₃, and VO₂, whose ions really pair."], "caution": "Some of these results are doubtful; see the notes after them.", "structure": {"cell": {"a": 5.879, "b": 5.874, "c": 8.397, "alpha": 90.49, "beta": 90.01, "gamma": 90.19}, "sites": [["Ba", "2i", 0.0113, 0.4962, 0.2524], ["Sr", "2i", 0.4807, 1.005, 0.7522], ["Y", "1a", 0, 0, 0], ["Y", "1h", 0.5, 0.5, 0.5], ["W", "1b", 0, 0, 0.5], ["W", "1e", 0.5, 0.5, 0], ["O", "2i", 0.0382, 0.0356, 0.7375], ["O", "2i", 0.2131, 0.7366, 0.512], ["O", "2i", 0.2421, 0.7002, 0.9894], ["O", "2i", 0.2591, 0.1975, 0.4641], ["O", "2i", 0.2985, 0.2266, 0.0363], ["O", "2i", 0.5201, 0.5554, 0.2374]], "relaxed_in": "r²SCAN+U (U = 3 eV on W)", "starting_structure": "a calculated one from the Materials Project"}, "values": {"sites": {"Ba": {"Vzz_1e21_V_per_m2": -3.25, "asymmetry": 0.78, "isotope": "137Ba", "quadrupole_coupling_size_MHz": 18.5, "highest_NQR_line_MHz": 10.2}, "Sr": {"Vzz_1e21_V_per_m2": -6.09, "asymmetry": 0.44, "isotope": "87Sr", "quadrupole_coupling_size_MHz": 44.9, "highest_NQR_line_MHz": 7.37}, "Y1": {"Vzz_1e21_V_per_m2": 4.62, "asymmetry": 0.29}, "Y2": {"Vzz_1e21_V_per_m2": 6.15, "asymmetry": 0.7}, "W1": {"Vzz_1e21_V_per_m2": 17.4, "asymmetry": 0.3}, "W2": {"Vzz_1e21_V_per_m2": 10.8, "asymmetry": 0.36}, "O1": {"Vzz_1e21_V_per_m2": 2.09, "asymmetry": 0.9, "Vzz_axis": "towards a neighbouring W", "isotope": "17O", "quadrupole_coupling_size_MHz": 1.3, "highest_NQR_line_MHz": 0.348}, "O2": {"Vzz_1e21_V_per_m2": -1.8, "asymmetry": 0.71, "Vzz_axis": "at 86° to its shortest bond (to W)", "isotope": "17O", "quadrupole_coupling_size_MHz": 1.11, "highest_NQR_line_MHz": 0.309}, "O3": {"Vzz_1e21_V_per_m2": -0.3, "asymmetry": 0.27, "Vzz_axis": "at 85° to its shortest bond (to W)", "isotope": "17O", "quadrupole_coupling_size_MHz": 0.187, "highest_NQR_line_MHz": 0.055}, "O4": {"Vzz_1e21_V_per_m2": 0.54, "asymmetry": 0.9, "Vzz_axis": "at 17° to its shortest bond (to W)", "isotope": "17O", "quadrupole_coupling_size_MHz": 0.337, "highest_NQR_line_MHz": 0.091}, "O5": {"Vzz_1e21_V_per_m2": -2.26, "asymmetry": 0.93, "Vzz_axis": "at 85° to its shortest bond (to W)", "isotope": "17O", "quadrupole_coupling_size_MHz": 1.4, "highest_NQR_line_MHz": 0.375}, "O6": {"Vzz_1e21_V_per_m2": -2.21, "asymmetry": 0.95, "Vzz_axis": "at 84° to its shortest bond (to W)", "isotope": "17O", "quadrupole_coupling_size_MHz": 1.37, "highest_NQR_line_MHz": 0.364}}}, "ground_state": {"method": "r²SCAN+U", "program": "dft", "energy_above_hull_meV_per_atom": 28, "magnetic_order": "antiferromagnetic"}, "notes_on_the_results": {"notes": ["By Löwdin's projections, O1's p orbital along the axis of Vzz holds 1.63 electrons, and the two across it 1.69 each on average; O5's p orbital along the axis of Vzz holds 1.71 electrons, and the two across it 1.65 each on average; O6's p orbital along the axis of Vzz holds 1.71 electrons, and the two across it 1.65 each on average. These counts move charge from anions to cations, so they compare only between sites with like neighbours, and to about 0.03 electron. In our tests an imbalance of under 0.2 electron followed the gradient poorly.", "Where the asymmetry is near 1, Vzz's sign and axis say little.", "The remaining notes are on the crystal's structure and ground state.", "The lowest calculated mixture of competing phases rests on the fitted energy of W, with which that metal's compounds are usually off by 0.1 eV for each of its atoms, and seldom by over 0.3. Alloys and other metal-rich compounds of W are left out in r²SCAN+U, and one of them might lower the mixture.", "The electrons with a U may settle in several states, and this is the lowest that a search found in this cell."]}, "run_times": {"this_property": ["r²SCAN+U single point with electric field gradients (40 atoms, 80 k-points, spin-polarised): 3.7 min on 16 vCPUs (AMD EPYC).", "r²SCAN+U single point (40 atoms, 80 k-points, spin-polarised): 3.6 min on 16 vCPUs (AMD EPYC).", "Together these used 2.0 vCPU-hours."]}}